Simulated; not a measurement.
{"formula": "CmZrO4", "space_group": "R-3m", "property": "Bader charges", "method": {"name": "r²SCAN, with Bader's analysis of the density", "program": "our DFT code", "known_error": "In our tests on over 100 crystals, our DFT code's and VASP's mean charges of an element differed by 0.01 e in the median, and by about 0.3 e at most, in perchlorates, where our DFT code's match a calculation with all the electrons."}, "notes": ["A Bader charge is not an oxidation state: in a salt it's usually smaller, and in an alloy it also counts how the atoms share the space.", "Our own script averages the atoms' charges, and gives any maximum of the density on a bond between two like atoms of a non-metal or metalloid to those atoms.", "The values leave out spin–orbit coupling.", "The remaining notes are on the crystal's structure and ground state.", "Nearly all the compounds of Cm from which the hull is built are copies of like elements' compounds, so a missing competing phase is likelier than usual.", "A partly filled 5f shell has several states in r²SCAN, and a calculation can end in one that is up to 0.1 eV per atom above the lowest, with another gap and another ranking of the magnetic orders.", "The ground state's moments on curium are the spins alone, without the orbital moments that spin–orbit coupling brings. The real moments on curium, and their order, may be quite different, or they may vanish.", "r²SCAN puts the filled 5f levels of curium too high and the empty ones too low, so the real gap may be much wider than r²SCAN's, as it was by 1.5 to 2 eV in our tests of three dioxides.", "r²SCAN can choose the wrong magnetic order, or give one to a crystal that really has none."], "values": {"mean_charges_e": {"Cm": 2.35, "Zr": 2.71, "O": -1.27}, "mean_basin_volumes_Å3": {"Cm": 14.5, "Zr": 10.0, "O": 11.9}}, "structure": {"cell": {"a": 3.735, "c": 17.934}, "sites": [["Cm", "3a", 0, 0, 0], ["Zr", "3b", 0, 0, 0.5], ["O", "6c", 0, 0, 0.13], ["O", "6c", 0, 0, 0.3802]], "relaxed_in": "r²SCAN", "starting_structure": "a guess, made by putting other elements into another crystal's structure, with its cell estimated from like compounds, by learned potentials and a fit to DFT's volumes"}, "ground_state": {"method": "r²SCAN", "program": "our DFT code", "energy_above_hull_meV_per_atom": 55, "magnetic_order": "antiferromagnetic"}, "run_times": {"this_property": ["Our DFT code, r²SCAN single point with Bader charges (24 atoms, 400 k-points, spin-polarised): 82 s on 16 vCPUs (Intel Xeon)."]}}